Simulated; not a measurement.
{"formula": "MgCrTi(PO4)3", "space_group": "R3c", "property": "effective masses", "method": {"name": "r²SCAN+U without spin–orbit coupling or phonons, as the bare bands' conductivity masses, averaged over each edge's carriers at 300 K", "program": "The DFT code and BoltzTraP2 26.3.1"}, "notes": ["A carrier's mass is the harmonic mean over directions.", "The distance to the next band is the least at one k-point, among the states within 0.1 eV of the edge.", "A density-of-states mass is that of one band with both spins which would hold as many carriers.", "The moments are held in their order, which a real crystal may have lost at 300 K. Another order, even of nearly the same energy, can halve or double a heavy mass.", "These masses can depend strongly on the U, and with the same U two codes differed by a quarter in one of our tests. Real carriers in such a crystal may hop as small polarons, which are left out.", "Coordinates of k are in the reciprocal axes of the conventional cell.", "The remaining notes are on the crystal's structure and ground state.", "In our tests on oxides, the gap in r²SCAN with a U missed measured ones by 0.5 eV on average, and was about as often too wide as too narrow.", "r²SCAN+U can choose the wrong magnetic order, or give one to a crystal that really has none."], "caution": "Some of these results are doubtful; see the notes after them.", "structure": {"cell": {"a": 8.514, "c": 20.47}, "sites": [["Mg", "6a", 0, 0, 0.0003], ["Cr", "6a", 0, 0, 0.1398], ["Ti", "6a", 0, 0, 0.3549], ["P", "18b", 0.0002, 0.294, 0.2477], ["O", "18b", 0.0056, 0.1928, 0.3095], ["O", "18b", 0.0202, 0.1832, 0.924], ["O", "18b", 0.142, 0.4681, 0.8538], ["O", "18b", 0.1667, 0.4849, 0.2411]], "relaxed_in": "r²SCAN+U (U = 1 eV on Cr and 1.4 eV on Ti)", "starting_structure": "a calculated one from the Materials Project"}, "values": {"electron_mass_mₑ": 37, "electron_masses_by_direction_mₑ": {"in the ab plane": 43, "along c": 30}, "electron_density_of_states_mass_mₑ": 17, "effective_density_of_conduction_states_at_300_K_per_cm3": 1.7e+21, "conduction_bottom_at": "Γ", "distance_to_the_next_conduction_band_of_its_spin_eV": 0.0, "distance_to_the_conduction_bottom_of_the_other_spin_eV": 0.02, "hole_mass_mₑ": 6.9, "hole_masses_by_direction_mₑ": {"in the ab plane": 6.1, "along c": 9.4}, "hole_density_of_states_mass_mₑ": 6.8, "effective_density_of_valence_states_at_300_K_per_cm3": 4.4e+20, "valence_top_at": "zone-boundary point k = (0, 0.5, 1)", "distance_to_the_next_valence_band_of_its_spin_eV": 0.0, "distance_to_the_valence_top_of_the_other_spin_eV": 0.72}, "ground_state": {"method": "r²SCAN+U", "program": "dft", "energy_above_hull_meV_per_atom": 4, "magnetic_order": "ferromagnetic", "kind_of_order_is_decided_in_this_method": false}, "notes_on_the_results": {"notes": ["The remaining notes are on the crystal's structure and ground state.", "The magnetic order is undecided, since the lowest states are too close to rank with confidence."], "on_the_method": {"known_error": "We have no test on magnets or on bands as narrow as its electrons' and holes', whose masses depend strongly on the functional and the U, and whose real carriers often hop as small polarons."}}, "run_times": {"this_property": ["r²SCAN+U single point with band energies, 5 runs (36 atoms, 128 k-points, spin-polarised): from 58 s (bands at 19 k-points) to 6.2 min (bands at 320 k-points) on 16 vCPUs (AMD EPYC), summing to 17 min.", "BoltzTraP2, band interpolation and Boltzmann transport (36 atoms, 17 bands, 201 irreducible k-points): 6 s on 4 vCPUs (AMD EPYC).", "Together these used 4.5 vCPU-hours."]}}